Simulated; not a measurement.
{"formula": "TbO(OH)", "space_group": "P2_1/m", "property": "electronic permittivity and Born charges", "method": {"name": "HSE06 perturbation theory, with the ions held, on the structure from r²SCAN", "program": "our DFT code", "known_error": "In our tests of HSE06 on 19 crystals without moments, the electronic permittivity was typically 2% from the measured one, and at worst 35% too low, but no tested crystal was molecular or hydrogen-bonded or had 4f in the core."}, "notes": ["The indices and the reflectance, at normal incidence, hold well below the gap and above the vibrations, and the polarisability is by Clausius and Mossotti's relation. A single permittivity is a mean over directions, and the single index and the reflectance follow from the mean electronic permittivity. The principal indices are listed lowest first, and the birefringence is their spread.", "Tensors have x along a and y in the plane of a and b, and a Born tensor is that of the atom at its site's listed position, with a row for each direction of the field. An element's sites are numbered in the structure's order.", "The structure's stability wasn't tested in HSE06.", "The remaining notes are on the crystal's structure and ground state.", "Tb is calculated as trivalent, with its 4f electrons held in the core, so their moment and levels are left out. Its PAW file is pslibrary's, regenerated with an added f projector that was set by agreement with VASP.", "Tb's filled 4f level can really lie above the anions' bands, and narrow the gap greatly.", "The gap in r²SCAN is usually too narrow, unless a real 4f level lies inside it."], "values": {"electronic_permittivity": 3.37, "refractive_index": 1.84, "principal_refractive_indices": [1.795, 1.854, 1.858], "birefringence": 0.062, "reflectance_below_the_gap": 0.087, "electronic_polarisability_Å3_per_formula_unit": 4.72, "electronic_permittivity_tensor": [[3.43, 0, -0.02], [0, 3.45, 0], [-0.02, 0, 3.22]], "born_charges_e": [{"site": "Tb", "mean": 3.63, "tensor": [[3.74, 0, 0.04], [0, 3.73, 0], [0.03, 0, 3.42]]}, {"site": "O1", "mean": -2.37, "tensor": [[-2.82, 0, 0.04], [0, -2.47, 0], [0.03, 0, -1.83]]}, {"site": "O2", "mean": -1.65, "tensor": [[-1.22, 0, 0.01], [0, -1.74, 0], [0.02, 0, -2.0]]}, {"site": "H", "mean": 0.4, "tensor": [[0.3, 0, -0.09], [0, 0.48, 0], [-0.08, 0, 0.41]]}]}, "structure": {"cell": {"a": 4.314, "b": 3.661, "c": 6.001, "beta": 108.97}, "sites": [["Tb", "2e", 0.1668, 0.25, 0.3104], ["O", "2e", 0.7345, 0.25, 0.4508], ["O", "2e", 0.7489, 0.25, 0.9382], ["H", "2e", 0.5196, 0.25, 0.9221]], "relaxed_in": "r²SCAN", "starting_structure": "a calculated one from the Materials Project"}, "ground_state": {"method": "r²SCAN", "program": "our DFT code", "energy_above_hull_meV_per_atom": 0, "magnetic_order_without_4f_moments": "none"}, "notes_on_the_results": {"notes": ["The field's first k-mesh was too coarse, so HSE06's response is from a finer one."]}, "run_times": {"this_property": ["Our DFT code, HSE06 single point (8 atoms, 24 k-points): 12 s on 16 vCPUs (AMD EPYC).", "Our DFT code, HSE06 DFPT permittivity and Born charges with their ground state (8 atoms, 24 k-points): 89 s on 16 vCPUs (AMD EPYC).", "Our DFT code, HSE06 DFPT permittivity and Born charges with their ground state (8 atoms, 96 k-points, 128-point k-mesh for the field's response in a reduced basis, 384-point k-mesh for the sum of the electric susceptibility, 48-point k-mesh for the exact exchange in that response): 13 min on 32 vCPUs (AMD EPYC).", "Together these used 7.4 vCPU-hours."]}}